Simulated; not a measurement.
{"formula": "LaPd6Al12", "space_group": "R-3m", "property": "plasma frequency and Fermi velocity", "method": {"name": "r²SCAN", "program": "The DFT code and BoltzTraP2 26.3.1", "known_error": "In our tests on 28 metals, its plasma frequencies missed the measured ones by 13% in the median and were mostly too high, most of all in the magnets Fe and FeSn, at 1.7 and 2.6 times the measured."}, "notes": ["BoltzTraP2 interpolated the bands from 1335 irreducible k-points. The sums over the Fermi surface are at 300 K, without spin–orbit coupling. The plasma frequency is Drude's, unscreened. All electrons are taken to have one mean free path λ, which isn't calculated. Correlations that make electrons heavier are left out."], "values": {"plasma_frequency_eV": 2.83, "rms_fermi_velocity_1e5_m_per_s": 4.01, "resistivity_times_mean_free_path_1e-16_ohm_m2": 27.5, "lowest_plasma_frequency_eV": 2.8, "highest_plasma_frequency_eV": 2.88, "resistivity_times_mean_free_path_along_best_axis_1e-16_ohm_m2": 27.2, "resistivity_times_mean_free_path_along_worst_axis_1e-16_ohm_m2": 27.9}, "structure": {"cell": {"a": 11.318, "c": 8.746}, "sites": [["La", "3a", 0, 0, 0], ["Pd", "18h", 0.143, 0.857, 0.5786], ["Al", "18g", 0.3846, 0, 0.5], ["Al", "18h", 0.0849, 0.9151, 0.3211]], "relaxed_in": "r²SCAN", "starting_structure": "a calculated one from the Alexandria database"}, "ground_state": {"method": "r²SCAN", "program": "dft", "energy_above_hull_meV_per_atom": 99, "magnetic_order": "none"}, "notes_on_the_results": {"notes": ["The plasma frequency is 2.80 eV in the ab plane and 2.88 along c, with a root mean square of 2.83. On their own k-mesh, these sums have 0.32 states per eV and atom at the Fermi level.", "The resistivity times λ is 27.2 × 10⁻¹⁶ Ω m² in the ab plane and 27.9 along c, with a harmonic mean of 27.5."]}, "run_times": {"this_property": ["r²SCAN single point with band energies, 10 runs (19 atoms, 175 k-points): from 9 s (bands at 34 k-points) to 50 s (bands at 668 k-points) on 16 vCPUs (AMD EPYC), summing to 5.1 min.", "BoltzTraP2, band interpolation and Boltzmann transport, 5 runs (19 atoms, 5 bands): from 2 s (34 irreducible k-points) to 12 s (1,335 irreducible k-points) on 4 vCPUs (AMD EPYC), summing to 25 s.", "Together these used 83 vCPU-minutes."]}}